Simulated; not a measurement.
{"formula": "KBaMoF6", "space_group": "P-31c", "property": "effective masses", "method": {"name": "r²SCAN+U without spin–orbit coupling or phonons, as the bare bands' conductivity masses, averaged over each edge's carriers at 300 K", "program": "The DFT code and BoltzTraP2 26.3.1"}, "notes": ["A carrier's mass is the harmonic mean over directions.", "The distance to the next band is the least at one k-point, among the states within 0.1 eV of the edge.", "A density-of-states mass is that of one band with both spins which would hold as many carriers.", "The moments are held in their order, which a real crystal may have lost at 300 K. Another order, even of nearly the same energy, can halve or double a heavy mass.", "Values are capped at 50 mₑ. A heavier mass is only rough, and the interpolation's noise can make it far too light.", "These masses can depend strongly on the U, and with the same U two codes differed by a quarter in one of our tests. Real carriers in such a crystal may hop as small polarons, which are left out.", "The remaining notes are on the crystal's structure and ground state.", "The gap in r²SCAN+U may be too narrow, but a U on Mo or W can also open a gap in a crystal that is really a metal.", "r²SCAN+U can choose the wrong magnetic order, or give one to a crystal that really has none."], "caution": "Some of these results are doubtful; see the notes after them.", "structure": {"cell": {"a": 6.568, "c": 8.337}, "sites": [["K", "2b", 0, 0, 0], ["Ba", "2c", "1/3", "2/3", 0.25], ["Mo", "2d", "2/3", "1/3", 0.25], ["F", "12i", 0.0632, 0.3946, 0.6238]], "relaxed_in": "r²SCAN+U (U = 2.7 eV on Mo)", "starting_structure": "a calculated one from the Alexandria database"}, "values": {"electron_mass_mₑ": 0.65, "electron_masses_by_direction_mₑ": {"in the ab plane": 0.69, "along c": 0.59}, "electron_density_of_states_mass_mₑ": 0.61, "effective_density_of_conduction_states_at_300_K_per_cm3": 1.2e+19, "conduction_bottom_at": "Γ", "distance_to_the_next_conduction_band_of_its_spin_eV": 0.17, "distance_to_the_conduction_bottom_of_the_other_spin_eV": 0.0, "hole_mass_mₑ": "over 50", "hole_masses_by_direction_mₑ": {"in the ab plane": 42, "along c": "over 50"}, "hole_density_of_states_mass_mₑ": 18, "effective_density_of_valence_states_at_300_K_per_cm3": 1.8e+21, "valence_top_at": "Γ", "distance_to_the_next_valence_band_of_its_spin_eV": 0.0, "distance_to_the_valence_top_of_the_other_spin_eV": 2.87}, "ground_state": {"method": "r²SCAN+U", "program": "dft", "energy_above_hull_meV_per_atom": 44, "magnetic_order": "ferromagnetic", "kind_of_order_is_decided_in_this_method": false}, "notes_on_the_results": {"notes": ["Holes, whose edge lies at Γ: 41.7 mₑ in the ab plane and 85 along c, with a harmonic mean of 50. Their density-of-states mass, that of one band with both spins which would hold as many carriers as all their valleys do, is 17.5 mₑ. Two bands of one spin meet at the edge, to within 5 meV. The other spin's edge lies about 2.87 eV lower.", "HSE06 puts a band edge in another valley, so the masses may differ from these.", "The remaining notes are on the crystal's structure and ground state.", "The magnetic order is undecided, since the lowest states are too close to rank with confidence."], "on_the_method": {"known_error": "We have no test on magnets or on bands as narrow as its holes', whose masses depend strongly on the functional and the U, and whose real carriers often hop as small polarons."}}, "run_times": {"this_property": ["r²SCAN+U single point with band energies, 5 runs (18 atoms, 150 k-points, spin-polarised): from 26 s (bands at 32 k-points) to 72 s (bands at 320 k-points) on 16 vCPUs (Intel Xeon), summing to 4.2 min.", "BoltzTraP2, band interpolation and Boltzmann transport (18 atoms, 9 bands, 122 irreducible k-points): 4 s on 4 vCPUs (AMD EPYC).", "Together these used 67 vCPU-minutes."]}}